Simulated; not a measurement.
{"formula": "SrB2O4", "space_group": "P2_1/c", "property": "relaxed structure and formation energy", "method": {"name": "r²SCAN", "program": "dft", "known_error": "On oxides and halides in our tests, it missed measured formation enthalpies by 0.07 eV per atom and volumes by 1% on average. Its competing phases and elements may have used any of our builds. Put on one zero, their energies agreed within 0.13 meV per atom in nine of ten, but about one magnetic run in fifty ended in another state."}, "notes": ["A learned potential took the relaxation's first steps, and DFT finished it. No distortion of lower symmetry was looked for, except any that an order of spins or orbitals brings, so the crystal may be unstable against one.", "The hull is built from a list of measured and predicted phases of these elements, in the same method. Most of those were relaxed by a learned potential and then loosely by DFT, which in a few left the potential's cell as it was.", "A label such as B1 counts that element's sites, in the structure's order.", "The formation energy is relative to fcc Sr (ferromagnetic in r²SCAN, unlike the real metal; the moments lower that metal by about 8 meV per Sr atom), α-rhombohedral B and O₂ molecules.", "The gap in r²SCAN is typically 20 to 30% too narrow, by our tests."], "structure": {"cell": {"a": 5.369, "b": 11.353, "c": 4.893, "beta": 108.97}, "sites": [["Sr", "4e", 0.1872, 0.1037, 0.3277], ["B", "4e", 0.2711, 0.7289, 0.8001], ["B", "4e", 0.4623, 0.5846, 0.5508], ["O", "4e", 0.1106, 0.7377, 0.9951], ["O", "4e", 0.2908, 0.0108, 0.8607], ["O", "4e", 0.3668, 0.6084, 0.7917], ["O", "4e", 0.4983, 0.69, 0.4071]], "relaxed_in": "r²SCAN", "before_relaxation": {"source": "a guess, made by putting other elements into another crystal's structure, and relaxing or resizing it with learned potentials", "space_group": "P2_1/c", "cell": {"a": 5.371, "b": 11.367, "c": 4.897, "beta": 108.79}, "sites": [["Sr", "4e", 0.1886, 0.104, 0.3294], ["B", "4e", 0.2687, 0.7291, 0.7981], ["B", "4e", 0.4599, 0.5846, 0.5489], ["O", "4e", 0.108, 0.7377, 0.9935], ["O", "4e", 0.2917, 0.0117, 0.862], ["O", "4e", 0.3648, 0.6088, 0.79], ["O", "4e", 0.4944, 0.6898, 0.4039]]}}, "values": {"formation_energy_eV_per_atom": -2.923, "energy_above_hull_meV_per_atom": 0, "cohesive_energy_eV_per_atom": 6.57, "band_gap_eV": 6.97, "gap_is_direct": true, "least_direct_gap_eV": 6.97, "density_g_per_cm3": 4.08, "volume_Å3_per_atom": 10.07, "magnetic_order": "none", "dimensions_of_bonding": 3, "is_polar": false, "nearest_neighbours_Å": {"B–O": 1.43, "Sr–O": 2.51}, "neighbours": {"Sr": "9 O at 2.51 to 2.93 Å [2 more O at 3.47 to 3.49 Å]", "B1 and B2": "4 O at 1.43 to 1.53 Å", "O1 and O3": "2 B at 1.46 to 1.51 Å (113 to 114° apart) and 2 Sr at 2.51 to 2.62 Å", "O2": "2 B at 1.51 and 1.53 Å (85° apart) and 3 Sr (1 at 2.70, 1 at 2.73 and 1 at 2.75 Å)", "O4": "2 B at 1.43 and 1.48 Å (118° apart) and 2 Sr at 2.53 and 2.93 Å"}, "shortest_distances_of_other_pairs_Å": {"Sr–B": 3.01, "Sr–Sr": 3.83}, "lowest_mixture_of_other_formulas": [{"formula": "SrB4O7", "space_group": "Pmn2_1", "share_of_atoms": 0.571, "formation_energy_eV_per_atom": -2.823, "structure_is_from": "the Materials Project"}, {"formula": "Sr2B2O5", "space_group": "P2_1/c", "share_of_atoms": 0.429, "formation_energy_eV_per_atom": -3.026, "structure_is_from": "the Materials Project"}], "energy_above_that_mixture_meV_per_atom": -13}, "measured": ["Measured on SrB2O4 (Pbcn): volume 12.26 Å³/atom (293 K, diffraction)."], "notes_on_the_results": {"notes": ["Through its 9 O, Sr shares edges with 5 Sr and 5 B, and corners with 2 Sr and 8 B. Through its 4 O, B1 shares edges with 2 Sr, and corners with 4 Sr and 4 B (B–O–B 113 to 118°). Through its 4 O, B2 shares edges with 3 Sr and 1 B, and corners with 4 Sr and 2 B (B–O–B 114 to 118°).", "Another structure of this formula, a measured one (COD 2004652) in space group Pbcn, lies 7 meV per atom above the crystal.", "The relaxed crystal is itself among the listed phases, one built by analogy with a form of SrB₂S₄.", "No moments survive from a start with parallel spins.", "The band gap is direct, at Γ. The valence bands are as high at a point near k = (0.05, 0, −0.45), to within 0.01 eV. Here k is in the reciprocal axes of the conventional cell."]}, "run_times": {"relaxation_and_ground_state": ["The learned potential PET-MAD, first guess at the structure, which DFT may not use (28 atoms): 19 s on 4 vCPUs (AMD EPYC).", "r²SCAN single point, 2 runs (28 atoms): 11 s (140 k-points) and 12 s (40 k-points, spin-polarised) on 16 vCPUs (AMD EPYC).", "r²SCAN relaxation (28 atoms, 40 k-points, 5 steps): 10 s on 16 vCPUs (AMD EPYC).", "r²SCAN single point with band energies, 2 runs (28 atoms, 40 k-points): 9 s (bands at 22 k-points) and 14 s (bands at 88 k-points) on 16 vCPUs (AMD EPYC).", "Together these used 16 vCPU-minutes."]}}